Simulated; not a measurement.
{"formula": "KBrF4", "space_group": "I4/mcm", "property": "band gap under pressure", "method": {"name": "r²SCAN, from cells of slightly less and more volume with the shape and atoms relaxed, at 0 K", "program": "dft", "known_error": "In our tests of r²SCAN on nine mostly stiff crystals without moments, the gap's dE/d ln V was on average 1.0 eV from the measured one and its dE/dP 7 meV per GPa, though a soft crystal's error per GPa can be many times that."}, "notes": ["The remaining notes are on the crystal's structure and ground state.", "The gap of a halide in r²SCAN is typically 25 to 35% too narrow, by our tests."], "caution": "Some of these results are doubtful; see the notes after them.", "values": {"gap_slope_with_pressure_meV_per_GPa": -3.8, "gap_slope_with_log_volume_eV": 0.09, "least_direct_gap_slope_with_log_volume_eV": -0.11, "hydrostatic_bulk_modulus_GPa": 24.4}, "structure": {"cell": {"a": 6.17, "c": 11.058}, "sites": [["K", "4a", 0, 0, 0.25], ["Br", "4d", 0, 0.5, 0], ["F", "16l", 0.1551, 0.6551, 0.1226]], "relaxed_in": "r²SCAN", "starting_structure": "a measured one from the Crystallography Open Database"}, "ground_state": {"method": "r²SCAN", "program": "dft", "energy_above_hull_meV_per_atom": 0, "band_gap_eV": 3.8, "magnetic_order": "none"}, "notes_on_the_results": {"notes": ["With 2% less and more volume (steps of 0.02 in ln V), and the shape and atoms relaxed, the pressure changes by +0.52 and −0.46 GPa, which is a bulk modulus of 24.4 GPa. Each 1% of volume changes a by 0.37% and c by 0.25%.", "The r²SCAN gap changes by −2 meV when squeezed and by +2 meV when stretched, so dE/d ln V is 0.09 eV and dE/dP is −3.8 meV per GPa.", "The least direct gap changes by +2 meV when squeezed and by −2 meV when stretched, so its dE/d ln V is −0.11 eV and its dE/dP is 4.3 meV per GPa.", "A slope of under 1 eV in the volume is within the method's error, so even its sign is unsure.", "The remaining notes are on the crystal's structure and ground state.", "Learned potentials relaxed some other structures of this formula and put them higher, and DFT didn't calculate them, so one may still be lower."]}, "run_times": {"this_property": ["r²SCAN relaxation in a fixed cell, 5 runs (12 atoms, 200 k-points): from 5 s (1 step) to 13 s (4 steps) on 16 vCPUs (AMD EPYC), summing to 38 s.", "r²SCAN single point with band energies, 3 runs (12 atoms, 75 k-points, bands at 38 k-points): 11 s each on 4 vCPUs (AMD EPYC), summing to 33 s.", "Together these used 12 vCPU-minutes."]}}